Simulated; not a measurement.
{"formula": "MnRh2O6", "space_group": "P4_2/mnm", "property": "Bader charges", "method": {"name": "r²SCAN+U (U = 1.7 eV on Mn), with Bader's analysis of the density", "program": "our DFT code", "known_error": "In our tests on over 100 crystals, our DFT code's and VASP's mean charges of an element differed by 0.01 e in the median, and by about 0.3 e at most, in perchlorates, where our DFT code's match a calculation with all the electrons."}, "notes": ["A Bader charge is not an oxidation state: in a salt it's usually smaller, and in an alloy it also counts how the atoms share the space.", "Our own script averages the atoms' charges, and gives any maximum of the density on a bond between two like atoms of a non-metal or metalloid to those atoms.", "Electrons between the atoms, as in an electride, count as an atom's unless the density has a maximum there.", "The remaining notes are on the crystal's structure and ground state.", "r²SCAN+U can choose the wrong magnetic order, or give one to a crystal that really has none."], "caution": "The crystal's structure or ground state is in some doubt; see the notes after the results.", "values": {"mean_charges_e": {"Mn": 2.04, "Rh": 1.72, "O": -0.91}, "mean_basin_volumes_Å3": {"Mn": 6.8, "Rh": 10.5, "O": 10.4}}, "structure": {"cell": {"a": 4.464, "c": 9.066}, "sites": [["Mn", "2a", 0, 0, 0], ["Rh", "4e", 0, 0, 0.3328], ["O", "4f", 0.3006, 0.3006, 0], ["O", "8j", 0.3073, 0.3073, 0.3381]], "relaxed_in": "r²SCAN+U (U = 1.7 eV on Mn)", "starting_structure": "a calculated one from the Alexandria database"}, "ground_state": {"method": "r²SCAN+U", "program": "our DFT code", "energy_above_hull_meV_per_atom": 24, "magnetic_order": "ferrimagnetic"}, "notes_on_the_results": {"notes": ["The remaining notes are on the crystal's structure and ground state.", "The crystal comes out as a metal with its U, which suits insulators: a U favours moments, and an order of charges or orbitals that would open a gap can be missed.", "The ground state leaves out spin–orbit coupling, which is strong on Rh, and can change or remove the moments, and with them the order and any gap."]}, "run_times": {"this_property": ["Our DFT code, r²SCAN+U single point with Bader charges (18 atoms, 512 k-points, spin-polarised): 37 s on 16 vCPUs (AMD EPYC)."]}}